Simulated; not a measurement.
{"property": "binding energies and charge levels of a defect pair", "host": "crystalline InGaZnO₄, with Ga and Zn ordered in rows", "formula": "InGaZnO4", "space_group": "P2/m", "defect": "Li on a site of Zn next to a vacancy of O", "symbol": "Li_Zn–v_O", "method": "The defects' values and the gaps are calculated by DFT, and not measured. The main ones are the hybrid HSE06's, with PBE0's and r²SCAN's beside them where those were obtained. The program is the DFT code, a plane-wave PAW code, at 420 eV, with one mean-value k-point in each supercell. In every functional the cell is held at r²SCAN's lattice, and the host's sites and the distances between them are r²SCAN's. At each charge r²SCAN relaxed many starts in the small cell (sites, bonds made or broken, spins and random moves), and the best of those in the main cell. HSE06 then relaxed the best few at the charges that might be stable, with further starts where a carrier might settle on one atom. PBE0, whose gap is wider, relaxed HSE06's lowest states again. Charged cells have Kumagai and Oba's correction (Phys. Rev. B 89, 195205), by our own code, with the static permittivity. Band edges are the perfect crystal's in the same functional, a hybrid's from a coarse mesh plus r²SCAN's change to a fine one, and they aren't shifted to the measured gap. As a check of the size, r²SCAN's lowest structures were relaxed again in the large cell. There is no spin–orbit coupling, dispersion term or vibrational energy. Each run's spin is collinear and fixed. Open shells with no net spin were tried only on dangling bonds in a covalent crystal, or where some moments had turned over by themselves. Holes on separate anions were mostly tried only with parallel spins, so their net spin is undecided.", "known_error": "Against 60 measured levels of pairs, most of them in Si and none a deep one in an oxide, this method's HSE06 missed by 0.09 eV on average and by at most 0.42, so close levels or spins may be in the wrong order, and 14 of the 60 came out metastable or at or beyond a band's edge. Against 18 measured binding energies HSE06 missed by 0.21 eV on average and by at most 0.74, nearly always binding too strongly. Other functionals' values weren't checked against measurements. Levels in wide-gap oxides and nitrides are probably less sure, since they move with the share of exact exchange. The large cell moved about 95% of r²SCAN's levels and bindings by 0.09 eV or less, though it tends to move a layered host's further. Searching 61 defects again, with three times the random moves, found a lower state in HSE06 for 5 of them, by 0.2 to 0.5 eV, and at 7 of 183 stable charges.", "definitions": "The two parts are nearest neighbours of their kinds of site, and an interstitial lies beside its partner or on an atom beside it. A binding energy is the separate parts' energy less the pair's, so it's positive where they attract. At a fixed charge the parts share it in the cheapest way that their counted states allow, which may leave a hole (h⁺) or an electron (e⁻) to the crystal. At a given Fermi level each has its own stable charge, and electrons come and go at that level. A neutral defect is the lowest of its neutral state and its charged ones with their carriers given to the crystal, at the band's edge or self-trapped. Each charge has the lowest sites, shape and spin that were found for it, so a level may join states on unlike sites. Levels are thermodynamic. Stable charges, structures and unlabelled values are HSE06's. A level at or just beyond an edge is of a localised state, and may lie inside the real gap, above all where HSE06's is too narrow. Another functional's values are for the same charges, from its own valence band, and may lie outside its own gap. They're left out where no such state was obtained in it, or its lowest isn't counted. A state isn't counted if a carrier has over 30% of its weight spread on the far half of the atoms, so shallow, hydrogen-like levels are missing, and such a donor or acceptor shows as charged across the gap. Nor is one in which the host breaks down at an extreme charge, by joining its anions with more holes than the parts bring or by further atoms leaving their sites, though most that have a milder charge's shape do count, as do most pairs with v_O at +2. Such states weren't searched in full. A state's energy is its cell's less the perfect cell's, with its electrons exchanged at the valence band's top and no reservoir for its atoms. Its nearest atoms are in Å from its middle. An atom's moment is the spin in its share of the cell, which can be a neighbour's dangling bond's. A small v is a vacancy.", "notes_with_values_in_HSE06_unless_they_name_another_method": [], "band_gap_eV": {"HSE06": 2.98, "PBE0": 3.68, "r2SCAN": 1.78}, "binding_energies": {"at_fixed_charge": [{"reaction": "Li_Zn(-1) + v_O(+2) → Li_Zn–v_O(+1)", "binding_eV": {"HSE06": 0.8, "PBE0": 0.8, "r2SCAN": 0.89, "r2SCAN_in_the_large_cell": 0.93}}, {"reaction": "Li_Zn(-1) + v_O(0) → Li_Zn–v_O(-1)", "binding_eV": {"HSE06": 0.12, "PBE0": 0.11, "r2SCAN": 0.06, "r2SCAN_in_the_large_cell": 0.09}}], "by_fermi_level_in_HSE06": [{"fermi_level": "the valence band's top", "reaction": "Li_Zn(+1) + v_O(+2) + 2 e⁻ → Li_Zn–v_O(+1)", "binding_eV": {"HSE06": 0.01}}, {"fermi_level": "mid-gap", "reaction": "Li_Zn(-1) + v_O(+2) → Li_Zn–v_O(+1)", "binding_eV": {"HSE06": 0.8}}, {"fermi_level": "the conduction band's bottom", "reaction": "Li_Zn(-1) + v_O(0) → Li_Zn–v_O(-1)", "binding_eV": {"HSE06": 0.12}}], "between_neutral_defects_in_HSE06": {"binding_eV": {"HSE06": 2.36}, "with_their_carriers_in_the_crystal": []}}, "stable_charges_in_HSE06": [1, -1], "charge_transition_levels": [{"transition": "(+1/-1)", "above_valence_band_eV": {"HSE06": 2.86, "PBE0": 3.25, "r2SCAN": 1.91, "r2SCAN_in_the_large_cell": 1.88}, "below_conduction_band_in_HSE06_eV": 0.12}], "levels_of_metastable_charges_between": [{"transition": "(+1/0)", "above_valence_band_eV": {"HSE06": 2.89, "PBE0": 3.28, "r2SCAN": 1.94, "r2SCAN_in_the_large_cell": 1.9}, "below_conduction_band_in_HSE06_eV": 0.09}, {"transition": "(0/-1)", "above_valence_band_eV": {"HSE06": 2.84, "PBE0": 3.22, "r2SCAN": 1.87, "r2SCAN_in_the_large_cell": 1.86}, "below_conduction_band_in_HSE06_eV": 0.14}], "parts_alone": {"Li_Zn": {"stable_charges_in_HSE06": [1, 0, -1], "charge_transition_levels": [{"transition": "(+1/0)", "above_valence_band_eV": {"HSE06": 0.19, "PBE0": 0.57}, "below_conduction_band_in_HSE06_eV": 2.79}, {"transition": "(0/-1)", "above_valence_band_eV": {"HSE06": 0.6, "PBE0": 0.98, "r2SCAN": 0.1}, "below_conduction_band_in_HSE06_eV": 2.39}]}, "v_O": {"stable_charges_in_HSE06": [2, 0], "charge_transition_levels": [{"transition": "(+2/0)", "above_valence_band_eV": {"HSE06": 2.53, "PBE0": 2.91, "r2SCAN": 1.49, "r2SCAN_in_the_large_cell": 1.46}, "below_conduction_band_in_HSE06_eV": 0.46}], "levels_of_metastable_charges_between": [{"transition": "(+2/+1)", "above_valence_band_eV": {"HSE06": 2.71, "PBE0": 3.1, "r2SCAN": 1.68, "r2SCAN_in_the_large_cell": 1.62}, "below_conduction_band_in_HSE06_eV": 0.27}, {"transition": "(+1/0)", "above_valence_band_eV": {"HSE06": 2.34, "PBE0": 2.72, "r2SCAN": 1.31, "r2SCAN_in_the_large_cell": 1.3}, "below_conduction_band_in_HSE06_eV": 0.64}]}}, "states": [{"method": "HSE06", "charge": 2, "stable_for_fermi_levels_eV": null, "net_spin_μB": 1, "structure": "One Li lies on a 5-fold site of Zn, with 4 O at 1.85 to 2.20 Å. A 4-fold site of O is empty, 2.24 Å from the Li. Its largest moments, in μB, are 0.78 on O.", "energy_eV": {"HSE06": 3679.231}, "of_which_Kumagai_Oba_correction_eV": 0.329}, {"method": "HSE06", "charge": 1, "stable_for_fermi_levels_eV": [0.0, 2.86], "net_spin_μB": 0, "structure": "One Li lies 0.36 Å from a 5-fold site of Zn, with 4 O at 1.91 to 1.97 Å. A 4-fold site of O is empty, 2.34 Å from the Li. Of the host's other atoms, these have drawn together: In–O from 3.38 to 2.38 Å.", "energy_eV": {"HSE06": 3679.084}, "of_which_Kumagai_Oba_correction_eV": -0.017, "nearest_atoms": ["Li 0.03 0.00 1.17", "O 1.61 -0.82 0.48", "O 0.07 1.92 1.20", "O -1.67 -0.96 1.02", "O 0.13 0.01 3.13", "In 1.80 -1.01 -1.89", "In -1.79 -1.04 -2.31", "In 0.00 2.09 -2.31", "O 1.56 0.85 -2.93", "O 0.03 -1.78 -3.10", "O -1.60 0.91 -3.17", "Ga 0.05 1.92 3.31", "Zn -1.63 -0.93 3.41"], "next_state_found": {"method": "HSE06", "higher_by_eV": {"HSE06": 0.04}, "net_spin_μB": 0, "structure": "One Li lies 0.44 Å from a 5-fold site of Zn, with 4 O at 1.90 to 1.96 Å. A 4-fold site of O is empty, 2.43 Å from the Li."}}, {"method": "HSE06", "charge": 0, "stable_for_fermi_levels_eV": null, "net_spin_μB": 1, "structure": "One Li lies 0.39 Å from a 5-fold site of Zn, with 4 O at 1.92 to 2.00 Å. A 4-fold site of O is empty, 2.37 Å from the Li. Its largest moments, in μB, are 0.17 on In, 0.14 on In and 0.14 on In.", "energy_eV": {"HSE06": 3681.974}, "of_which_Kumagai_Oba_correction_eV": 0}, {"method": "HSE06", "charge": -1, "stable_for_fermi_levels_eV": [2.86, 2.98], "net_spin_μB": 0, "structure": "One Li lies 0.35 Å from a 5-fold site of Zn, with 4 O at 1.92 to 2.04 Å. A 4-fold site of O is empty, 2.33 Å from the Li.", "energy_eV": {"HSE06": 3684.814}, "of_which_Kumagai_Oba_correction_eV": 0.232, "nearest_atoms": ["Li 0.01 0.01 1.16", "O 0.08 1.93 1.23", "O 1.71 -0.89 1.22", "O -1.69 -0.97 1.06", "In -1.55 -0.89 -2.07", "O 0.09 0.05 3.21", "In 0.00 1.83 -2.10", "In 1.59 -0.92 -2.12", "O 1.70 0.98 -3.18", "Ga 1.70 -0.92 3.32", "Ga 0.06 1.93 3.33", "O 0.00 -1.95 -3.34", "O -1.69 0.97 -3.34", "Zn -1.62 -0.94 3.41"], "next_state_found": {"method": "HSE06", "higher_by_eV": {"HSE06": 0.12}, "net_spin_μB": 0, "structure": "One Li lies on a 5-fold site of Zn, with 4 O at 1.93 to 2.37 Å. A 4-fold site of O is empty, 2.14 Å from the Li. Of the host's other atoms, these have drawn together: Ga–Zn from 3.31 to 2.70 Å."}}], "search": {"charges_tried": [-3, -2, -1, 0, 1, 2], "r2SCAN_relaxations_in_the_small_cell": 235, "r2SCAN_relaxations_in_the_main_cell": 24, "HSE06_relaxations": 13}, "host_crystal": {"lattice": "relaxed in r²SCAN", "primitive_cell_Å": ["6.6339 0.0247 0.0277", "-1.6478 2.8541 0.0000", "1.6985 0.9806 8.6079"], "atoms_Å": ["Ga 1.6543 2.8578 0.0470", "In 1.6927 2.8800 5.5759", "Ga 0.0327 1.9216 2.4968", "O 1.6350 2.8467 2.2002", "O 0.0520 1.9327 0.3436", "O 6.6606 1.9428 4.4664", "O 5.0066 0.9878 6.7130", "Zn 1.6929 0.9774 8.5639", "In 5.0097 2.8923 5.5897", "Zn 3.3403 1.9285 2.5878", "O 5.0529 2.9173 2.3209", "O 3.2680 1.8868 0.2505", "O 3.3670 1.9440 4.5695", "O 1.6662 0.9620 6.5822"], "static_permittivity_in_r2SCAN_xx_yy_zz": [9.2, 9.1, 17.2], "supercells": {"small": {"atoms": 84, "nearest_image_Å": 9.9}, "main": {"atoms": 168, "nearest_image_Å": 13.2, "matrix": [[-2, -3, 1], [0, 3, -1], [-1, -3, -1]], "k_point": [0.147, 0.187, -0.292]}, "large": {"atoms": 336, "nearest_image_Å": 17.3}}}, "run_times": ["search of many r²SCAN relaxations, four at a time, in the small cell, 10 runs (83 to 84 atoms): 662 to 1,456 s each on 16 vCPUs (AMD EPYC).", "r²SCAN relaxation, in the main cell, 30 runs: 73 to 242 s each on 8 vCPUs (AMD EPYC, Intel Xeon).", "HSE06 band edges, in the primitive cell (14 atoms): 20 s on 32 vCPUs (AMD EPYC).", "r²SCAN band edges, in the primitive cell, 2 runs (14 atoms): 8 to 75 s each on 32 vCPUs (AMD EPYC).", "HSE06 relaxation, in the main cell, 14 runs: 7 to 21 s each on one H100.", "r²SCAN relaxation, in the large cell: 64 s on 32 vCPUs (AMD EPYC).", "r²SCAN relaxation, in the large cell, 3 runs: 7 to 11 s each on one H100.", "PBE0 relaxation, in the main cell, 5 runs: 7 to 15 s each on one H100.", "PBE0 band edges, in the primitive cell (14 atoms): 19 s on 32 vCPUs (AMD EPYC)."]}